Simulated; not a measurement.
{"formula": "Ba5Zn4", "space_group": "C2/m", "property": "plasma frequency and Fermi velocity", "method": {"name": "r²SCAN", "program": "The DFT code and BoltzTraP2 26.3.1", "known_error": "In our tests on 28 metals, its plasma frequencies missed the measured ones by 13% in the median and were mostly too high, most of all in the magnets Fe and FeSn, at 1.7 and 2.6 times the measured."}, "notes": ["BoltzTraP2 interpolated the bands from 1324 irreducible k-points. The sums over the Fermi surface are at 300 K, without spin–orbit coupling, averaged over magnetic domains. The plasma frequency is Drude's, unscreened. All electrons are taken to have one mean free path λ, which isn't calculated. Correlations that make electrons heavier are left out.", "These are the figures of the magnetic order that is given, and can change much with that order."], "caution": "The crystal's structure or ground state is in some doubt; see the notes after the results.", "structure": {"cell": {"a": 10.648, "b": 5.539, "c": 11.696, "beta": 108.15}, "sites": [["Ba", "2a", 0, 0, 0], ["Ba", "4i", 0.1227, 0, 0.3997], ["Ba", "4i", 0.2638, 0, 0.8178], ["Zn", "4i", 0.4364, 0, 0.3889], ["Zn", "4i", 0.4119, 0, 0.1674]], "relaxed_in": "r²SCAN", "starting_structure": "a calculated one from the Alexandria database"}, "values": {"plasma_frequency_eV": 0.8, "rms_fermi_velocity_1e5_m_per_s": 1.69, "resistivity_times_mean_free_path_1e-16_ohm_m2": 139, "lowest_plasma_frequency_eV": 0.78, "highest_plasma_frequency_eV": 0.81, "resistivity_times_mean_free_path_along_best_axis_1e-16_ohm_m2": 134, "resistivity_times_mean_free_path_along_worst_axis_1e-16_ohm_m2": 147}, "ground_state": {"method": "r²SCAN", "program": "dft", "energy_above_hull_meV_per_atom": null, "magnetic_order": "antiferromagnetic"}, "notes_on_the_results": {"notes": ["The plasma frequency is 0.81 eV at 11° from [101], 0.80 along b and 0.78 at 5° from [10−1], with a root mean square of 0.80. On their own k-mesh, these sums have 0.31 states per eV and atom at the Fermi level.", "The resistivity times λ is 134 × 10⁻¹⁶ Ω m² at 13° from [101], 136 along b and 147 at 7° from [10−1], with a harmonic mean of 139.", "The remaining notes are on the crystal's structure and ground state.", "Each spin is spread over several atoms or lies between them. The spin density's absolute value adds up to 3.29 μB per formula unit, and the moments within atomic spheres, without their signs, to 0.25. The state that counts as parallel spins has a net moment of 0.57 μB per formula unit, though part of that state's own spin density is opposed, so that its absolute value adds up to 1.36. DFT often gives a metal weak moments that the real one lacks, so this one's may not be real.", "In its magnetic order, a distortion strains the crystal by up to 0.6% and shifts atoms by up to 0.03 Å, which is averaged out in the structure that is given."]}, "run_times": {"this_property": ["r²SCAN single point with band energies, 8 runs (18 atoms, 144 k-points, spin-polarised): from 1.8 min (bands at 68 k-points) to 12 min (bands at 320 k-points) on 16 vCPUs (Intel Xeon), summing to 51 min.", "BoltzTraP2, band interpolation and Boltzmann transport, 4 runs (18 atoms, 22 bands): from 4 s (68 irreducible k-points) to 11 s (1,324 irreducible k-points) on 16 vCPUs (AMD EPYC), summing to 25 s.", "Together these used 14 vCPU-hours."]}}